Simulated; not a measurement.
{"formula": "BaAu2(SO4)4", "space_group": "C2/m", "property": "Bader charges", "method": {"name": "r²SCAN, with Bader's analysis of the density", "program": "our DFT code", "known_error": "In our tests on over 100 crystals, our DFT code's and VASP's mean charges of an element differed by 0.01 e in the median, and by about 0.3 e at most, in perchlorates, where our DFT code's match a calculation with all the electrons."}, "notes": ["Sites are numbered by element in the order of the structure's list, and are given only where an element's atoms differ by 0.05 e or more.", "A Bader charge is not an oxidation state: in a salt it's usually smaller, and in an alloy it also counts how the atoms share the space.", "Our own script averages the atoms' charges, and gives any maximum of the density on a bond between two like atoms of a non-metal or metalloid to those atoms.", "The values leave out spin–orbit coupling.", "The remaining notes are on the crystal's structure and ground state.", "In our tests on compounds of Rh, Ir, Pd, Pt or Au with oxygen or a halogen, the gap in r²SCAN was typically 30 to 50% narrower than HSE06's, which may itself be too wide."], "values": {"mean_charges_e": {"Ba": 1.79, "Au": 1.32, "S": 4.04, "O": -1.29}, "charges_of_unlike_sites_e": {"O1": -1.18, "O2": -1.39, "O3": -1.18, "O4": -1.39}, "mean_basin_volumes_Å3": {"Ba": 24.9, "Au": 20.4, "S": 3.6, "O": 16.1}}, "structure": {"cell": {"a": 9.745, "b": 9.14, "c": 9.215, "beta": 112.25}, "sites": [["Ba", "2a", 0, 0, 0], ["Au", "2c", 0, 0, 0.5], ["Au", "2d", 0, 0.5, 0.5], ["S", "8j", 0.1577, 0.2494, 0.7264], ["O", "8j", 0.0206, 0.3483, 0.6632], ["O", "8j", 0.1366, 0.1638, 0.8474], ["O", "8j", 0.1582, 0.1514, 0.5912], ["O", "8j", 0.2079, 0.1661, 0.2298]], "relaxed_in": "r²SCAN", "starting_structure": "a calculated one from the Materials Project"}, "ground_state": {"method": "r²SCAN", "program": "our DFT code", "energy_above_hull_meV_per_atom": 0, "magnetic_order": "none"}, "notes_on_the_results": {"notes": ["The basins leave out 11% of the cell, where the density is under 0.001 electrons per bohr³."]}, "run_times": {"this_property": ["Our DFT code, r²SCAN single point with Bader charges (23 atoms, 96 k-points): 11 s on 16 vCPUs (AMD EPYC)."]}}